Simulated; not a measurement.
{"material": "CrB₂ on Si(001)", "family": "metallic compounds on silicon and germanium", "design": {"semiconductor": "Si", "face": "(001)", "contact": "CrB2"}, "method": "Our DFT code. The contact is strained by up to 7% to fit the semiconductor's face, in up to eight orientations. For each, the learned potential PET-MAD searches where the two crystals end and how their outer atoms lie. Cells are ranked by its interface energy plus its energy for straining 1 nm of the contact. The lowest four, of those within 0.4 J/m² of the lowest, are relaxed in r²SCAN with PAW at 480 eV. Each alternates semiconductor and contact, with no vacuum and two interfaces, which are searched separately. Unless the face is polar, its barrier is the mean of the two. The electrostatic potential in the semiconductor's middle places the bulk's HSE06 band edges against r²SCAN's Fermi level, and the result is the mean over the cells. A cell's k-mesh is shifted to leave out the zone's centre and its other high-symmetry points, so that r²SCAN's narrow gap holds the Fermi level back less. VASP supplied the edges' small steps from the k-mesh to the true extrema, and the valence edge's rise by spin–orbit coupling.", "check_against_measurements": {"summary": "This method failed its comparison with measurements on such contacts. Against published barriers of 12 compound contacts on Si and Ge, half of them sputtered nitrides and most with one reading, it was 0.30 eV off (root mean square). The difference between two contacts was 0.36 eV off, which is worse than the 0.26 eV of predicting none, and had the right sign in only 7 of 18 pairs that differ by 0.2 eV or more. Three of the nitrides, including the worst miss, had an amorphous layer at the interface, which the calculation lacks, but it fails without them too. SiGe and interface energies are unchecked. So these values are this method's, and aren't known to be a real contact's.", "properties": {}}, "no_result": "4 of its 4 cells gave no result, as their electrons didn't reach self-consistency, their distances or energies were impossible, or their runs were lost.", "run_times": ["structure search with the learned potential PET-MAD, 7 runs (176 to 265 atoms): 682 to 1,131 s each on 16 vCPUs (AMD EPYC, Intel Xeon)."]}